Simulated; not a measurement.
{"formula": "AgAuTe2", "space_group": "Immm", "property": "plasma frequency and Fermi velocity", "method": {"name": "r²SCAN+rVV10", "program": "The DFT code and BoltzTraP2 26.3.1", "known_error": "In our tests on 28 metals, its plasma frequencies missed the measured ones by 13% in the median and were mostly too high, most of all in the magnets Fe and FeSn, at 1.7 and 2.6 times the measured."}, "notes": ["BoltzTraP2 interpolated the bands from 2155 irreducible k-points. The sums over the Fermi surface are at 300 K, without spin–orbit coupling. The plasma frequency is Drude's, unscreened. All electrons are taken to have one mean free path λ, which isn't calculated. Correlations that make electrons heavier are left out."], "values": {"plasma_frequency_eV": 3.25, "rms_fermi_velocity_1e5_m_per_s": 6.03, "resistivity_times_mean_free_path_1e-16_ohm_m2": 30.7, "lowest_plasma_frequency_eV": 3.09, "highest_plasma_frequency_eV": 3.41, "resistivity_times_mean_free_path_along_best_axis_1e-16_ohm_m2": 29.8, "resistivity_times_mean_free_path_along_worst_axis_1e-16_ohm_m2": 31.4}, "structure": {"cell": {"a": 4.061, "b": 4.399, "c": 11.819}, "sites": [["Ag", "2a", 0, 0, 0], ["Au", "2c", 0.5, 0.5, 0], ["Te", "4j", 0.5, 0, 0.3438]], "relaxed_in": "r²SCAN+rVV10", "starting_structure": "a calculated one from the Alexandria database"}, "ground_state": {"method": "r²SCAN+rVV10", "program": "dft", "energy_above_hull_meV_per_atom": 52, "magnetic_order": "none"}, "notes_on_the_results": {"notes": ["The plasma frequency is 3.41 eV along a, 3.26 along b and 3.09 along c, with a root mean square of 3.25. On their own k-mesh, these sums have 0.29 states per eV and atom at the Fermi level.", "The resistivity times λ is 29.8 × 10⁻¹⁶ Ω m² along a, 31.0 along b and 31.4 along c, with a harmonic mean of 30.7."]}, "run_times": {"this_property": ["r²SCAN+rVV10 single point with band energies (4 atoms, 400 k-points, bands at 130 k-points): 11 s on 4 vCPUs (AMD EPYC).", "r²SCAN+rVV10 single point with band energies, 6 runs (4 atoms, 400 k-points): from 6 s (bands at 320 k-points) to 18 s (bands at 2,155 k-points) on 16 vCPUs (AMD EPYC), summing to 60 s.", "BoltzTraP2, band interpolation and Boltzmann transport, 4 runs (4 atoms, 2 bands): from 7 s (130 irreducible k-points) to 25 s (2,155 irreducible k-points) on 4 vCPUs (AMD EPYC), summing to 48 s.", "Together these used 20 vCPU-minutes."]}}